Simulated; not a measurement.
{"formula": "In5Bi", "space_group": "R32", "property": "surface energy and work function", "of": {"face": "(0 1 -1 2)", "termination": "half a plane of InBi, with In at 1.41 Å beneath it as cut"}, "method": {"name": "r²SCAN on a slab", "program": "dft"}, "notes": ["The cut leaves half of one plane on each side, and a face that ends in a whole plane can have very different values.", "The cut breaks 23.4 In–In (3.28 to 3.61 Å) and 13.0 In–Bi (3.36 to 3.47 Å) bonds per nm², for the two new faces together.", "The slab is bare and stoichiometric. A learned potential (PET-OMat) chose its cut and starting positions, from which r²SCAN relaxed it.", "The values leave out spin–orbit coupling."], "caution": "Some of these results are doubtful; see the notes after them.", "structure": {"cell": {"a": 5.799, "c": 17.171}, "sites": [["In", "6c", 0, 0, 0.1794], ["In", "9d", 0.3261, 0, 0], ["Bi", "3b", 0, 0, 0.5]], "relaxed_in": "r²SCAN", "starting_structure": "a calculated one, made by putting other elements into a structure from the Materials Project or the Crystallography Open Database and relaxing it with the learned potential PET-OMat", "slab": {"atoms": 48, "thickness_A": 17.3, "surface_cell": {"a": 6.63, "b": 11.6, "gamma": 90.0}}}, "values": {"surface_energy_J_per_m2": null, "work_function_eV": null}, "ground_state": {"method": "r²SCAN", "program": "dft", "energy_above_hull_meV_per_atom": 82, "magnetic_order": "none"}, "notes_on_the_results": {"notes": ["More than 3.5 Å below the face, neighbouring atoms move 1.9 Å against each other as the slab relaxes, so it may no longer be a piece of this crystal. So its figures are unreliable, and none is given as a value.", "The remaining notes are on the crystal's structure and ground state.", "Another structure of this formula, one from Alexandria in space group Cmmm, lies 10 meV per atom below the crystal."], "on_the_method": {"known_error": "None applies, since it gives no value."}}, "run_times": {"this_property": ["The learned potential PET-OMat, first guess at the structure, which DFT may not use (6 atoms): 13 s on 4 vCPUs (AMD EPYC).", "The learned potential PET-OMat, screening and relaxations of candidate slabs, 3 runs (at most 112 atoms): from 43 s (1 face) to 4.8 min (14 faces) on 16 vCPUs, summing to 6.3 min.", "r²SCAN relaxation in a fixed cell, 7 runs (cell with vacuum): from 82 s (18 atoms, 49 k-points, 4 steps) to 98 min (48 atoms, 24 k-points, 20 steps) on 16 vCPUs, summing to 3.0 h.", "r²SCAN single point, 11 runs: from 15 s (18 atoms, 100 k-points, cell with vacuum) to 7.6 min (36 atoms, 60 k-points, cell with vacuum) on 16 vCPUs, summing to 23 min.", "r²SCAN single point, 3 runs (6 atoms): from 43 s (1,200 k-points) to 2.6 min (1,260 k-points) on 4 vCPUs (AMD EPYC), summing to 4.8 min.", "r²SCAN relaxation in a fixed cell, unconverged (36 atoms, 28 k-points, cell with vacuum, 50 steps): 77 min on 16 vCPUs (AMD EPYC).", "Together these used 77 vCPU-hours.", "These runs were for 7 cuts of its faces together."]}}